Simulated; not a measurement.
{"formula": "WNi2Ir2", "space_group": "C2/m", "property": "Bader charges", "method": {"name": "r²SCAN, with Bader's analysis of the density", "program": "our DFT code", "known_error": "In our tests on over 100 crystals, our DFT code's and VASP's mean charges of an element differed by 0.01 e in the median, and by about 0.3 e at most, in perchlorates, where our DFT code's match a calculation with all the electrons."}, "notes": ["A Bader charge is not an oxidation state: in a salt it's usually smaller, and in an alloy it also counts how the atoms share the space.", "Our own script averages the atoms' charges, and gives any maximum of the density on a bond between two like atoms of a non-metal or metalloid to those atoms.", "Electrons between the atoms, as in an electride, count as an atom's unless the density has a maximum there.", "The values leave out spin–orbit coupling."], "caution": "The crystal's structure or ground state is in some doubt; see the notes after the results.", "structure": {"cell": {"a": 8.346, "b": 3.714, "c": 5.875, "beta": 134.08}, "sites": [["W", "2a", 0, 0, 0], ["Ni", "4i", 0.2022, 0, 0.8109], ["Ir", "4i", 0.4031, 0, 0.6012]], "relaxed_in": "r²SCAN", "starting_structure": "a calculated one from the Alexandria database"}, "values": {"mean_charges_e": {"W": 1.12, "Ni": 0.03, "Ir": -0.59}, "mean_basin_volumes_Å3": {"W": 12.7, "Ni": 10.4, "Ir": 16.0}}, "ground_state": {"method": "r²SCAN", "program": "our DFT code", "energy_above_hull_meV_per_atom": 105, "magnetic_order": "ferromagnetic", "kind_of_order_is_decided_in_this_method": false}, "notes_on_the_results": {"notes": ["The remaining notes are on the crystal's structure and ground state.", "The magnetic order is undecided, since the lowest states are too close to rank with confidence. DFT often gives a metal weak moments that the real one lacks, so this one's may not be real.", "Spin–orbit coupling takes the ground state's largest spin moment from 0.29 to 0.20 μB."]}, "run_times": {"this_property": ["Our DFT code, r²SCAN single point with Bader charges (5 atoms, 1,296 k-points, spin-polarised): 37 s on 16 vCPUs (Intel Xeon)."]}}